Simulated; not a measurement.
{"formula": "La3Pt4", "space_group": "R-3", "property": "surface energy and work function", "of": {"face": "(1 1 -2 0)", "termination": "half a plane of Pt, with La at 0.87 Å beneath it as cut"}, "method": {"name": "r²SCAN on a slab", "program": "dft", "known_error": "In our r²SCAN tests, work functions were 0.2 eV too low on average and up to 0.7 (37 faces of 16 crystals), and five elements' mean surface energies within 21% of measurement; compounds' are untested."}, "notes": ["The surface stress is rough: in our test on one face of a metal, it went from 0.8 to 1.9 N/m with the mesh and the thickness.", "The cut leaves half of one plane on each side, and a face that ends in a whole plane can have very different values.", "The cut breaks 25.6 La–Pt (2.95 to 3.42 Å), 12.8 Pt–Pt (2.95 to 3.04 Å) and 4.3 La–La (3.64 Å) bonds per nm², for the two new faces together.", "The slab is bare and stoichiometric. A learned potential (PET-OMat) chose its cut and starting positions, from which r²SCAN relaxed it. A reconstruction may have been missed, and no other thickness was tried.", "The values leave out spin–orbit coupling."], "structure": {"cell": {"a": 13.935, "c": 5.828}, "sites": [["La", "18f", 0.0419, 0.2085, 0.2413], ["Pt", "3a", 0, 0, 0], ["Pt", "3b", 0, 0, 0.5], ["Pt", "18f", 0.0545, 0.4452, 0.3876]], "relaxed_in": "r²SCAN", "starting_structure": "a calculated one from the Materials Project", "slab": {"atoms": 28, "thickness_A": 13.9, "surface_cell": {"a": 5.83, "b": 8.28, "gamma": 76.4}}}, "values": {"surface_energy_J_per_m2": 0.95, "work_function_eV": 3.42, "tensile_surface_stress_averaged_over_directions_N_per_m": 0.8, "outer_atoms_move_out_from_slab_middle_A": {"Pt": -0.47}}, "ground_state": {"method": "r²SCAN", "program": "dft", "energy_above_hull_meV_per_atom": 0, "magnetic_order": "none"}, "notes_on_the_results": {"notes": ["Another cut of this face gives 1.0 J/m², as the mean of its two sides."]}, "run_times": {"this_property": ["The learned potential PET-OMat, first guess at the structure, which DFT may not use (14 atoms): 7 s on 4 vCPUs (AMD EPYC).", "The learned potential PET-OMat, screening and relaxations of candidate slabs, 3 runs (at most 112 atoms): from 70 s (1 face) to 4.6 min (13 faces) on 16 vCPUs (AMD EPYC), summing to 7.0 min.", "r²SCAN relaxation in a fixed cell, 6 runs (cell with vacuum): from 62 s (28 atoms, 35 k-points, 6 steps) to 3.5 min (56 atoms, 15 k-points, 5 steps) on 16 vCPUs (AMD EPYC), summing to 11 min.", "r²SCAN single point, 10 runs: from 60 s (28 atoms, 70 k-points, cell with vacuum) to 2.5 min (56 atoms, 28 k-points, cell with vacuum) on 16 vCPUs (AMD EPYC), summing to 16 min.", "Together these used 9.0 vCPU-hours.", "These runs were for 6 cuts of its faces together."]}}